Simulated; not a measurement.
{"step": "a step that breaks Si95–Si96 and O169–H291 and forms Si95–H291 and Si96–H291, which the search gave in place of Si–Si + HCl → Si–Cl + H–Si", "site": "a vacancy of O", "place": "0.3 Å into the Si₀.₇₅Ge₀.₂₅ from interface 1, the upper (001) face of Si₀.₇₅Ge₀.₂₅ under SiO₂", "stack": "HfO₂/SiO₂ on Si₀.₇₅Ge₀.₂₅(001)", "model": "The clean cell has 289 atoms and is 10.9 × 10.9 Å in the plane. It repeats 16 Å of Si₀.₇₅Ge₀.₂₅, 6 Å of amorphous SiO₂, 10 Å of amorphous HfO₂ and 6 Å of amorphous SiO₂, with no vacuum. The cell is a periodic stack of 16 Å of Si₀.₇₅Ge₀.₂₅(001), at Si's r²SCAN lattice in the plane, and 10 Å of amorphous HfO₂, of about 9.5 g/cm³, with 6 Å of amorphous SiO₂ between them on each side. The alloy is ordered, and its outermost plane on each face is all Si. The channel's two faces have 24 Si–O and 4 Si–H bonds, and 2 Si–Si between their own atoms. The film has just enough oxygen to close every shell. The learned potentials NEP89 and PET-MAD melted the film and cooled it over about 160 ps, with restraints that kept the faces' chosen bonds, the layers and a small dipole, and kept it from crystallising. It was chosen from several such quenches for a clean gap and a weak field in the channel, in r²SCAN, as HfO₂/SiO₂ on Si(001), whose elements were then changed. r²SCAN made and undid 12 defects in it, to let it settle, and relaxed its atoms and its period. A real interface has many local structures, and this is only one model.", "method": "Plane-wave PAW DFT in our DFT code, with waves that fade out about a cutoff of 510 eV and end at 561, the one k-point (¼, ¼, ¼) and 0.01 eV of Gaussian smearing. A model of springs sketched routes for this step, with its possible partners and the sides from which they meet. PET-MAD and another learned potential followed those, and proposed 3 routes. The meta-GGA r²SCAN took a single point at each one's top, and relaxed the ends of each, with all atoms free in a fixed lattice. It ran a climbing-image nudged elastic band of five inner images on 2 of them, and the one with about the lowest top is given, with a preference for the named bonds and for low ends. That path dipped under an end, so it was run again from the dip. The screened hybrid HSE06 then relaxed that route's ends and band again. The values in the double range-separated hybrid HISS are single points on HSE06's structures. The values in r²SCAN+rVV10 and the GGA RPBE are single points on r²SCAN's structures. The periodic images of each stage's fitted dipole are removed by this study's own model of layered dielectrics. Every functional's start, top and end were solved with a search for lower electronic states. This is one step at one site of one model, and another mechanism can be lower. The energies have no vibrations, tunnelling or temperature.", "known_errors": "Against 10 measured activation energies of H₂'s reaction with dangling bonds and of the H's loss, with zero-point terms, HSE06 was 0.35 eV off on average (16% of their size). That missed our marks, but beat predicting no change between like cases. The others' mean misses were: HISS 0.36 eV (17%), r²SCAN 0.39 eV (18%). At the Si and Ge of a channel, its barriers counted from H₂ in the gas were on average 0.33 eV too low (21%), and its energies to free an H atom 0.48 eV too high (18%). Some of the measured barriers count from H₂ dissolved in the oxide, which could move that first error by 0.1 eV (6%) either way. Those are all in Si, SiGe, SiC or SiO₂, and no other material's, passivant's or step's energy was checked. In 162 cases drawn at random, a wider search from another seed found a top over 0.1 eV lower in r²SCAN for 11, by up to 1.05 eV (65% of its barrier). In 124 cases, VASP's r²SCAN barrier on the same structures differed by 0.01 eV on average (0.9%). A site alone was relaxed once from the clean stack's structure, with no search for lower forms. ", "notes": ["The path was begun for the named step, so a more direct one between these ends can be much lower.", "In HSE06 and r²SCAN the step between the relaxed ends differs from its name, as O169–H291 also breaks, Cl290–H291 is parted at both ends, Si95–H291 also forms and Si95–Cl290 is parted at both ends.", "In HSE06, HISS, r²SCAN, r²SCAN+rVV10 and RPBE the end has spin or a change of bonds elsewhere in the stack. Its energy then depends on this thin cell, so no barrier or reaction energy uses it."], "conventions": "The reaction energy is the end's less the start's. Each is this route's own local minimum, with the reactants or the products side by side, and their lowest form can lie well under it. Atoms keep their numbers in the clean stack, but for added ones and the site's own H, which follow those, and z runs across the layers. Each near atom is given in one periodic image, so a bond may cross the cell's edge. An IAO charge is an atom's charge in our DFT code's intrinsic atomic orbitals.", "bonds_in_HSE06": {"broken": ["Si95–Si96", "O169–H291"], "formed": ["Si95–H291", "Si96–H291"]}, "barrier_eV": {"HSE06": 1.95, "HISS": 2.09, "r²SCAN": 1.81, "r²SCAN+rVV10": 1.83, "RPBE": 1.74}, "eV over the neutral site alone and HCl in the gas": {"start": {"HSE06": -0.83, "HISS": -0.94, "r²SCAN": -1.04, "r²SCAN+rVV10": -1.33, "RPBE": -0.26}, "top": {"HSE06": 1.12, "HISS": 1.15, "r²SCAN": 0.78, "r²SCAN+rVV10": 0.5, "RPBE": 1.49}}, "agreement_of_the_functionals": {"spread_of_the_barrier": "0.35 eV, or 18% of HSE06's barrier"}, "paths": {"HSE06": {"distance_along_it_angstrom": [0.0, 1.12, 2.42, 3.65, 4.97, 6.32, 7.87], "uncorrected_energy_eV": [0.0, 0.43, 0.62, 1.11, 1.96, 1.26, 0.08], "lengths_angstrom": {"Si95–Si96": [2.49, 2.49, 2.5, 2.55, 2.9, 3.33, 3.35], "Si95–Cl290": [4.52, 4.46, 4.11, 3.69, 3.23, 3.8, 4.64], "Si95–H291": [4.1, 3.6, 3.32, 2.51, 1.83, 1.68, 1.68], "Si96–H291": [4.67, 4.08, 3.15, 2.59, 1.78, 1.66, 1.66], "O169–H291": [1.03, 1.96, 2.82, 3.04, 3.71, 4.19, 4.28], "Cl290–H291": [1.8, 1.3, 1.29, 1.29, 1.78, 3.35, 4.53]}}, "r²SCAN": {"distance_along_it_angstrom": [0.0, 1.09, 2.22, 3.04, 4.61, 5.92, 7.28], "uncorrected_energy_eV": [0.0, 0.41, 0.6, 0.93, 1.82, 0.54, -0.08], "lengths_angstrom": {"Si95–Si96": [2.5, 2.5, 2.5, 2.54, 2.88, 3.29, 3.35], "Si95–Cl290": [4.51, 4.46, 4.12, 3.81, 3.28, 4.03, 4.61], "Si95–H291": [4.09, 3.6, 3.16, 2.72, 1.85, 1.69, 1.69], "Si96–H291": [4.66, 4.12, 3.24, 2.77, 1.79, 1.67, 1.67], "O169–H291": [1.04, 1.95, 2.53, 2.82, 3.68, 4.07, 4.27], "Cl290–H291": [1.78, 1.31, 1.29, 1.29, 1.8, 3.34, 4.5]}}}, "hydrogen's_vibrations_in_r²SCAN": {"moving_atoms_with_all_others_held": ["H291"], "harmonic_modes_per_cm": {"start": [767, 1292, 2290], "top": ["734i", 780, 1220], "end": [606, 785, 1594]}, "zero_point_energy_to_add_eV": {"barrier": {"H": -0.146, "D": -0.103}, "reverse_barrier": {"H": -0.061, "D": -0.043}, "reaction_energy": {"H": -0.085, "D": -0.06}}}, "rates": {"about": "Estimates as (kT/h) exp(−barrier/kT), with any zero-point term above, and with no entropy or tunnelling. They are for atoms that already lie as at that end, so the supply of a reactant isn't in them. A barrier under 0.15 eV has none, nor has a path with no top between its ends, or an end that is held or that lies over a dip. The isotope ratio is from the harmonic partition functions of the modes above. An error of 0.1 eV is a factor of 18 at 125 °C, and of 6 at 400 °C.", "forward at 125 °C": {"log10_per_second": {"HSE06": -9.9, "HISS": -11.7, "r²SCAN": -8.1, "r²SCAN+rVV10": -8.4, "RPBE": -7.3}, "spread_in_decades": 4.4, "rate_over_that_with_D_for_every_moving_H": 3.5}, "forward at 400 °C": {"log10_per_second": {"HSE06": -0.4, "HISS": -1.4, "r²SCAN": 0.7, "r²SCAN+rVV10": 0.5, "RPBE": 1.2}, "spread_in_decades": 2.6, "rate_over_that_with_D_for_every_moving_H": 2.1}}, "electrons_in_HSE06": {"gap of Si₀.₇₅Ge₀.₂₅, eV": 0.91, "start": {"iao_charges": {"Cl290": -0.35, "H291": 0.36, "Si96": 0.58, "Si95": 0.54}}, "top": {"iao_charges": {"Cl290": -0.49, "H291": 0.04, "Si96": 0.7, "Si95": 0.69}, "localised orbitals over the valence edge of Si₀.₇₅Ge₀.₂₅": [{"eV": -2.77, "spin": "both", "filling": 1.0, "largest_shares": {"Cl290": 0.26}}]}, "end": {"iao_charges": {"Cl290": -0.41, "H291": -0.18, "Si96": 0.84, "Si95": 0.83}}}, "ends_in_HSE06": {"start": [{"atom": "Cl290", "bonds_angstrom": {"Hf140": 2.472}}, {"atom": "H291", "bonds_angstrom": {"O169": 1.031}}, {"atom": "Si96", "bonds_angstrom": {"O107": 1.669, "Si88": 2.378, "Ge87": 2.46, "Si95": 2.493}, "bond_angles_degrees": [98.2, 101.9, 106.2, 111.2, 114.9, 122.4]}, {"atom": "Si95", "bonds_angstrom": {"O106": 1.667, "Si84": 2.374, "Si85": 2.398, "Si96": 2.493}, "bond_angles_degrees": [103.9, 104.1, 109.3, 111.0, 112.3, 116.4]}], "end": [{"atom": "Cl290", "bonds_angstrom": {"Hf140": 2.395}}, {"atom": "H291", "bonds_angstrom": {"Si96": 1.664, "Si95": 1.684}, "bond_angles_degrees": [175.0]}, {"atom": "Si96", "bonds_angstrom": {"O107": 1.62, "H291": 1.664, "Si88": 2.356, "Ge87": 2.441}, "bond_angles_degrees": [92.3, 97.8, 103.9, 108.3, 117.0, 128.6]}, {"atom": "Si95", "bonds_angstrom": {"O106": 1.606, "H291": 1.684, "Si84": 2.337, "Si85": 2.38}, "bond_angles_degrees": [95.0, 99.8, 103.1, 109.3, 117.1, 126.1]}]}, "near_atoms_in_HSE06_angstrom": {"start": {"H291": [-0.87, -0.86, 3.16], "Cl290": [-1.64, 0.75, 2.91], "Si96": [1.52, 0.24, -0.7], "Si95": [-0.38, -1.37, -0.88], "O106": [-1.03, -1.75, 0.61], "O107": [2.14, 0.42, 0.83], "Ge87": [0.51, 2.11, -1.94], "Si84": [-2.19, -0.42, -2.08], "Si160": [-1.05, -2.72, 1.87], "O169": [-0.49, -1.81, 3.19], "Ge79": [-0.82, 0.85, -3.59], "Si175": [3.2, 0.09, 2.04], "Si85": [0.53, -3.2, -2.14], "Si88": [3.18, -0.52, -2.22], "H104": [-1.19, 3.51, 0.5], "O103": [-4.1, 1.33, 0.5], "O129": [3.62, -1.47, 1.91], "O220": [0.13, -3.76, 1.77], "Ge80": [1.86, -1.89, -3.67], "O201": [0.27, 2.83, 3.91], "O236": [-2.53, -3.12, 2.36], "Si91": [4.41, -2.13, -1.09], "Si282": [-0.07, -2.27, 4.8], "Hf140": [-0.58, 1.46, 5.02], "O139": [-0.15, -0.79, 5.4], "O190": [1.36, -2.94, 4.93], "O214": [-4.63, 2.95, 2.5], "O173": [-2.29, 0.86, 5.97], "O127": [-1.24, -3.29, 5.27], "O143": [-3.19, -1.6, 5.56]}, "top, those over 0.1 Å from the start": {"H291": [0.0, 0.0, 0.0], "Cl290": [-0.86, 0.9, 1.27], "Si96": [1.6, 0.41, -0.65], "Si95": [-0.56, -1.51, -0.86], "O106": [-1.12, -2.06, 0.56], "O107": [2.3, 0.5, 0.83], "Si160": [-1.08, -2.77, 2.0], "H104": [-1.22, 3.7, 0.49], "O220": [0.01, -3.94, 1.86], "O201": [0.26, 2.68, 3.87], "O236": [-2.6, -3.14, 2.45], "Si282": [-0.08, -2.25, 4.7], "Hf140": [-0.47, 1.36, 5.09], "O173": [-2.3, 0.82, 5.79]}, "end, those over 0.1 Å from the start": {"H291": [0.61, -0.59, -0.76], "Si96": [1.84, 0.53, -0.73], "Si95": [-0.68, -1.66, -0.92], "O106": [-1.14, -1.76, 0.62], "O107": [2.29, 0.57, 0.82], "O169": [-0.3, -2.01, 3.17], "Si88": [3.29, -0.54, -2.24], "O220": [0.05, -3.83, 1.47], "Hf140": [-0.63, 1.41, 4.93], "O190": [1.35, -2.89, 5.09]}}, "other_routes_in_r²SCAN": ["Its top lies 0.00 eV over the given one's, and in it O169–H291 also breaks, Cl290–H291 doesn't change as named and Si96–H291 also forms."], "run_times": ["r²SCAN relaxation in our DFT code (289 atoms): 197 s on 16 vCPUs (AMD EPYC).", "r²SCAN single point with a search for lower states in our DFT code, 2 runs (288 to 289 atoms): 242 to 673 s each on 32 vCPUs (AMD EPYC, Intel Xeon).", "sketches of the reaction's routes from a model of springs: 4 s on 2 vCPUs (AMD EPYC).", "searches for saddles and their ends with a learned potential, and not DFT (290 atoms): 29 s on one shared H100.", "r²SCAN single point in our DFT code, 3 runs (290 atoms): 105 to 155 s each on 16 vCPUs (Intel Xeon).", "r²SCAN relaxation of a reaction's end in our DFT code, 5 runs (288 to 290 atoms): 206 to 749 s each on 16 vCPUs (AMD EPYC 9755, AMD EPYC 9R45, Intel Xeon).", "search of the reaction's routes with the learned potential PET-MAD (290 atoms): 410 s on 16 vCPUs (Intel Xeon).", "r²SCAN relaxation of a reaction's end in our DFT code, 4 runs (290 atoms): 14 to 19 s each on one H100.", "r²SCAN elastic band in our DFT code, 3 runs (290 atoms): 91 to 115 s each on one H100.", "r²SCAN single point with a search for lower states in our DFT code, 3 runs (290 atoms): 22 to 25 s each on one H100.", "HSE06 relaxation in our DFT code (289 atoms): 642 s on 32 vCPUs (AMD EPYC).", "HSE06 single point with a search for lower states in our DFT code (289 atoms): 87 s on one H200.", "HSE06 relaxation of a reaction's end in our DFT code, 3 runs (288 to 290 atoms): 25 to 30 s each on one H100.", "HSE06 elastic band in our DFT code (290 atoms): 265 s on one H100.", "HSE06 single point with a search for lower states in our DFT code, 4 runs (288 to 290 atoms): 82 to 94 s each on one H100.", "HISS single point with a search for lower states in our DFT code, 5 runs (288 to 290 atoms): 99 to 130 s each on one H100.", "RPBE single point with a search for lower states in our DFT code, 3 runs (290 atoms): 18 to 24 s each on one H100.", "RPBE single point with a search for lower states in our DFT code, 2 runs (288 to 289 atoms): 91 to 123 s each on 32 vCPUs (AMD EPYC).", "r²SCAN+rVV10 single point with a search for lower states in our DFT code, 3 runs (290 atoms): 16 to 21 s each on one H100.", "r²SCAN+rVV10 single point with a search for lower states in our DFT code, 2 runs (288 to 289 atoms): 119 to 289 s each on 32 vCPUs (AMD EPYC, Intel Xeon).", "r²SCAN displacements of hydrogen in our DFT code, 3 runs (290 atoms): 351 to 443 s each on 16 vCPUs (AMD EPYC, Intel Xeon)."]}